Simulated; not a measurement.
{"formula": "TaNbFe", "space_group": "Ima2", "property": "relaxed structure and formation energy", "method": {"name": "r²SCAN", "program": "dft", "known_error": "On magnetic metals in our tests, it missed measured formation enthalpies by 0.08 eV per atom and volumes by 2% on average. Its competing phases and elements may have used any of our builds. Put on one zero, their energies agreed within 0.13 meV per atom in nine of ten, but about one magnetic run in fifty ended in another state."}, "notes": ["A learned potential took the relaxation's first steps, and DFT finished it. No distortion of lower symmetry was looked for, except any that an order of spins or orbitals brings, so the crystal may be unstable against one.", "The values with spin–orbit coupling rest on a further run, with no atom moved and the spins started along c. All the others leave it out.", "The hull is built from a list of measured and predicted phases of these elements, in the same method. Most of those were relaxed by a learned potential and then loosely by DFT, which in a few left the potential's cell as it was.", "In our tests the cohesive energies of 22 transition metals missed by 0.4 eV per atom on average, and a compound carries its elements' errors in proportion.", "The states at the Fermi level are averaged over about 0.1 eV.", "The formation energy is relative to bcc Ta, bcc Nb and ferromagnetic bcc Fe.", "Our list of phases has no other structure of this formula, so none was compared.", "r²SCAN puts the magnetic metals Cr, Fe and Co too low in energy beside many of their compounds, so one that has been made can seem unstable, most of all where that element is among its competing phases. In our tests, the formation energies of CoSb, Co₂P, Zr₂Co, HfCo₂, FeGe, FeSi and Cr₃Si lay about 0.1 to 0.2 eV per atom above measured ones, but those of Pt's alloys with Cr or Fe (CrPt₃, FePt, FePt₃ and Fe₃Pt) lay about as far below.", "r²SCAN can give a metal moments that are too large, or that the real one lacks, and can choose the wrong order."], "values": {"formation_energy_eV_per_atom": 0.027, "energy_above_hull_meV_per_atom": 88, "cohesive_energy_eV_per_atom": 6.32, "band_gap_eV": 0.0, "states_at_fermi_level_per_eV_per_atom": 0.81, "unenhanced_sommerfeld_coefficient_mJ_per_K2_per_mol_of_atoms": 1.91, "density_g_per_cm3": 11.54, "volume_Å3_per_atom": 15.81, "magnetic_order": "antiferromagnetic", "kind_of_order_is_decided_in_this_method": true, "net_moment_μB_per_formula_unit": 0.0, "formation_energy_with_spin_orbit_eV_per_atom": 0.019, "band_gap_with_spin_orbit_eV": 0.0, "states_at_fermi_level_with_spin_orbit_per_eV_per_atom": 0.79, "dimensions_of_bonding": 3, "is_polar": true, "nearest_neighbours_Å": {"Fe–Fe": 2.48, "Nb–Fe": 2.63, "Ta–Fe": 2.63}, "neighbours": {"Ta": "4 Fe (2 at 2.63 and 2 at 2.64 Å), 7 Nb at 2.80 to 3.29 Å and 4 Ta (2 at 3.17 and 2 at 3.29 Å)", "Nb": "4 Fe at 2.63 Å, 7 Ta at 2.80 to 3.29 Å and 4 Nb (2 at 3.18 and 2 at 3.28 Å)", "Fe": "2 Fe at 2.48 Å, 4 Nb at 2.63 Å and 4 Ta (2 at 2.63 and 2 at 2.64 Å)"}, "lowest_mixture_of_other_formulas": [{"formula": "Ta7Fe6", "space_group": "R-3m", "share_of_atoms": 0.333, "formation_energy_eV_per_atom": -0.089, "structure_is_from": "the Materials Project"}, {"formula": "Ta6Fe7", "space_group": "R-3m", "share_of_atoms": 0.333, "formation_energy_eV_per_atom": -0.094, "structure_is_from": "the Materials Project"}, {"formula": "Nb", "share_of_atoms": 0.333}], "energy_above_that_mixture_meV_per_atom": 88}, "structure": {"cell": {"a": 4.959, "b": 6.185, "c": 6.185}, "sites": [["Ta", "4b", 0.25, 0.1594, 0], ["Nb", "4b", 0.25, 0.6608, 0.1798], ["Fe", "4a", 0, 0, 0.3401]], "relaxed_in": "r²SCAN", "before_relaxation": {"source": "a calculated one from the Alexandria database", "space_group": "Ima2", "cell": {"a": 5.147, "b": 6.074, "c": 6.067}, "sites": [["Ta", "4b", 0.25, 0.1637, 0], ["Nb", "4b", 0.25, 0.6635, 0.172], ["Fe", "4a", 0, 0, 0.3343]]}}, "run_times": {"relaxation_and_ground_state": ["The learned potential PET-OMat, first guess at the structure, which DFT may not use (6 atoms): 7 s on 4 vCPUs (AMD EPYC).", "r²SCAN single point, 6 runs (6 atoms): from 13 s (108 k-points, spin-polarised) to 44 s (500 k-points, spin-polarised, light settings) on 4 vCPUs (AMD EPYC), summing to 2.4 min.", "r²SCAN single point, 13 runs (spin-polarised): from 13 s (12 atoms, 192 k-points, light settings) to 42 s (24 atoms, 128 k-points, light settings) on 16 vCPUs (AMD EPYC), summing to 4.9 min.", "r²SCAN relaxation, 3 runs (spin-polarised): from 19 s (6 atoms, 360 k-points, 8 steps) to 53 s (12 atoms, 180 k-points, 8 steps) on 16 vCPUs (AMD EPYC), summing to 96 s.", "r²SCAN single point (6 atoms, 384 k-points, spin-polarised, light settings): 59 s on 4 vCPUs (AMD EPYC).", "r²SCAN relaxation (12 atoms, 180 k-points, spin-polarised, 11 steps): 3.8 min on 16 vCPUs (AMD EPYC).", "r²SCAN single point with band energies (12 atoms, 480 k-points, bands at 220 k-points, spin-polarised): 45 s on 16 vCPUs (AMD EPYC).", "r²SCAN single point with density of states (12 atoms, 108 k-points, 864-point k-mesh for the density of states, spin-polarised): 27 s on 16 vCPUs (AMD EPYC).", "r²SCAN+SOC single point with density of states (12 atoms, 108 k-points, 864-point k-mesh for the density of states): 66 s on 16 vCPUs (AMD EPYC).", "Together these used 3.6 vCPU-hours."]}}